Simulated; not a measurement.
{"material": "amorphous Ta₇₁Si₂₄Al₅ oxide", "nominal_atomic_percent": {"Al": 1.5, "O": 69.97, "Si": 7.21, "Ta": 21.32}, "how_its_cells_were_made": "The learned potential PET-MAD-S 1.6 cooled 6 melts of about 101 atoms (starting temperature 4100 to 4500 K) at 91 to 99 K/ps, with its pressure corrected to DFT's, to 45% of their starting temperature, and then to 300 K in a few ps. VASP, in r²SCAN+rVV10 without spin, then relaxed each glass's atoms and volume at 0 K. Springs kept the hot anions from pairing. So fast a quench leaves more disorder than a real glass has, and the composition may really crystallise or unmix.", "cell": "Number 5 of 6. One cell's values scatter about the glass's.", "atoms_in_the_cell": {"Al": 2, "O": 72, "Si": 7, "Ta": 22}, "structure": {"method": "A learned potential's quench, last relaxed in r²SCAN+rVV10 by our DFT code.", "cubic_cell_side_angstrom": 11.261, "positions_angstrom": {"Al": [[10.11, 7.06, 0.43], [1.5, 0.96, 10.2]], "O": [[1.16, 5.55, 7.0], [1.68, 10.47, 10.66], [9.86, 6.32, 7.69], [7.55, 10.15, 2.51], [1.75, 5.01, 1.28], [10.74, 10.56, 5.72], [5.4, 10.51, 9.32], [3.93, 5.47, 6.03], [1.35, 0.81, 6.56], [4.47, 6.39, 3.58], [10.81, 5.63, 4.66], [7.81, 11.05, 8.0], [6.38, 5.92, 7.0], [4.62, 8.16, 10.2], [0.16, 8.1, 6.36], [0.02, 6.2, 10.61], [7.95, 11.22, 10.68], [2.76, 1.18, 8.97], [1.47, 9.72, 1.94], [9.01, 9.09, 6.71], [11.05, 8.71, 0.11], [6.47, 4.93, 4.57], [3.31, 9.67, 7.58], [3.09, 2.28, 5.01], [6.83, 3.17, 6.5], [8.98, 8.72, 9.34], [10.51, 3.66, 8.05], [2.55, 3.3, 7.29], [4.71, 9.53, 4.02], [3.58, 6.88, 8.22], [0.33, 8.97, 8.84], [4.02, 0.11, 5.74], [6.15, 6.18, 0.12], [9.23, 1.09, 5.04], [10.79, 8.82, 3.84], [0.42, 1.25, 3.64], [1.82, 9.49, 4.93], [5.2, 4.38, 2.02], [3.25, 0.59, 2.8], [4.81, 1.53, 7.7], [7.86, 3.07, 3.8], [1.23, 1.38, 0.73], [9.5, 1.98, 0.84], [6.48, 8.48, 8.3], [2.06, 5.56, 3.72], [4.72, 8.12, 6.21], [6.88, 8.95, 11.22], [9.97, 1.17, 7.34], [10.36, 11.07, 1.95], [7.43, 3.83, 0.69], [4.17, 9.41, 1.26], [11.05, 3.59, 2.45], [2.35, 4.96, 9.57], [6.43, 8.02, 2.16], [6.86, 7.72, 4.75], [5.23, 2.16, 3.49], [0.04, 1.57, 9.56], [4.67, 4.31, 8.43], [11.04, 6.81, 1.98], [8.74, 6.07, 0.18], [7.39, 4.81, 9.51], [3.0, 3.26, 2.65], [2.1, 7.9, 10.53], [9.11, 8.41, 1.42], [6.1, 2.07, 10.11], [8.85, 4.53, 5.88], [0.02, 3.22, 5.62], [7.24, 10.53, 5.28], [3.76, 0.69, 11.24], [8.77, 2.33, 9.45], [6.8, 1.53, 1.44], [3.61, 6.52, 0.95]], "Si": [[3.61, 2.04, 3.52], [7.57, 3.88, 5.2], [7.6, 8.95, 1.42], [0.25, 9.22, 5.24], [0.98, 9.04, 10.29], [7.46, 5.23, 11.09], [10.17, 2.18, 8.63]], "Ta": [[3.46, 5.13, 2.43], [4.71, 0.96, 9.49], [5.12, 7.68, 0.62], [6.4, 4.38, 7.97], [11.12, 1.39, 5.44], [2.97, 10.79, 1.26], [11.06, 1.75, 1.86], [10.64, 4.85, 6.56], [0.33, 5.33, 3.03], [7.42, 9.77, 9.37], [6.52, 3.06, 2.44], [10.89, 9.35, 2.04], [2.89, 5.14, 7.61], [6.55, 9.36, 3.99], [7.86, 1.77, 11.05], [3.06, 1.59, 6.82], [10.16, 8.12, 7.83], [4.56, 8.43, 8.3], [5.41, 6.38, 5.22], [1.81, 6.04, 10.92], [3.56, 9.65, 5.62], [8.78, 11.0, 6.36]]}}, "density": {"method": "The volume that VASP's r²SCAN+rVV10 gave after the learned potential's quench.", "known_error": "It was 4% from the measured density (root mean square) in 45 oxide glasses and dense films.", "g_per_cm3": 6.26}, "thermal_conductivity": {"method": "Calculated by the harmonic theory of Allen and Feldman, in r²SCAN+rVV10 without spin, by our plane-wave PAW DFT code. That relaxed the cell's atoms again at its volume, to 0.003 eV/Å, and found its force constants by perturbation theory, at 500 eV and Γ. They were interpolated to 4×4×4 wavevectors, with the long-ranged forces of the Born charges. A mode's diffusivity sums its couplings to the others by the heat flux, and we gave that sum's delta function a Gaussian's standard deviation of 1.2 meV, which is four spacings of the lower half of the modes. The modes have Bose–Einstein statistics, and the structure is frozen at every temperature. Anharmonicity, the long free paths of sound waves, any electrons' heat and a film's interfaces are left out.", "known_error": "It usually reads low, and it failed its check on films. For about 55 bulk oxide glasses at room temperature, it gave a median 0.8 of the measured value, and 0.65 to 1.1 for eight in ten. About a quarter of those were measured as diffusivities, which we multiplied by our own heat capacities. For 19 oxide and nitride films the median was 0.8 too, but that range was 0.5 to 1.6, and it predicted the changes between one laboratory's films no better than assuming none. In–Zn and In–Ga–Zn oxides read 0.45 to 0.75, and no oxide of Hf or Zr could be checked. Other temperatures are nearly unchecked, and the cold values can be much lower still, as Si₃N₄'s was at 100 K.", "at_300_k_w_per_m_k": 0.607, "along_x_y_and_z_at_300_k_w_per_m_k": [0.639, 0.542, 0.639], "by_temperature_w_per_m_k": {"100 K": 0.32, "150 K": 0.427, "200 K": 0.504, "250 K": 0.562, "300 K": 0.607, "400 K": 0.669, "500 K": 0.708, "600 K": 0.732}}, "dielectric_response": {"method": "Perturbation theory in r²SCAN+rVV10 by our DFT code, on a shifted 2×2×2 mesh, with the ions' part from the harmonic modes at Γ. One soft mode can dominate that part in a cell.", "known_error": "These weren't themselves checked against measurements. In 356 oxide cells both constants were a median 2% above those of a method in VASP, whose static constant erred by about 25% against measured oxides. That one was 1.6 to 1.8 times too high for five of nine films with much La or Zr, and only 0.4 to 0.6 of the four highest measured constants, those of Nb₂O₅, SrTa₂O₆, LaLuO₃ and a bismuth borate.", "electronic_dielectric_constant": 3.71, "static_dielectric_constant": 12.6, "mean_born_charges_e": {"Al": 3.18, "O": -2.27, "Si": 3.84, "Ta": 5.93}}, "run_times": ["r²SCAN+rVV10 relaxation, perturbation theory with a field and Allen–Feldman sums in our DFT code (103 atoms): 632 s on 16 vCPUs (AMD EPYC)."]}